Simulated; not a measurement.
{"formula": "BaSnO3", "space_group": "Pnma", "property": "orbital make-up of the electronic states", "method": {"name": "r²SCAN, with Löwdin's projections of the states", "program": "our DFT code", "known_error": "In our tests on 61 crystals, our DFT code and VASP agreed within 0.05 eV on a centre and 1 point on a share nine times in ten, but another choice of orbitals often changes a share by 10 to 60% of itself, and typically moves a centre by 0.1 eV, or by 0.3 for an early metal's d and 0.7 for a metal's p."}, "notes": ["Our DFT code projects the states on free atoms' orbitals, made orthogonal by Löwdin's method, and our own script averages over energy, so counts and shares are approximate.", "A shell's centre is the mean energy of the middle 80% of its filled states, over all its element's atoms, and its marks are the means around their 10% and 90% points. Its count includes its share of the bonds, so a formally empty shell has one too.", "What a shell has below the lowest energy that is counted, as in the 2s bands of N, O and F, is left out, so its count can be short.", "Energies are from the valence-band top, and states are counted down to −12 eV, or −17 for Ba 5p and Sn 5s. A shell may have gaps between its marks, so its centre is a mean and needn't be a level. Weight in a distant band can pull a mark far out, and the centre too.", "The shares of the highest filled and the lowest empty state are means over any states that are degenerate with them. Those within 0.3 eV can differ, since a flatter band nearby can outweigh that state.", "The empty d shell of Ba is projected on for the shares, and not for the counts.", "The d shell of Ba is wide enough to take in part of the neighbours' states, so its weight in the filled states can be too high.", "These states are calculated without spin–orbit coupling, which would split Ba 5p and Sn 5p.", "The remaining notes are on the crystal's structure and ground state.", "The gap in r²SCAN is typically 20 to 30% too narrow, by our tests."], "caution": "Some of these results are doubtful; see the notes after them.", "values": {"filled_shells": {"Ba 5p": {"electrons_per_atom": 6.0, "centre_eV": -9.96, "lower_mark_eV": -10.1, "upper_mark_eV": -9.3}, "Sn 5s": {"electrons_per_atom": 0.8, "centre_eV": -6.14, "lower_mark_eV": -13.7, "upper_mark_eV": -3.5}, "Sn 5p": {"electrons_per_atom": 1.0, "centre_eV": -2.88, "lower_mark_eV": -5.2, "upper_mark_eV": -1.4}, "O 2p": {"electrons_per_atom": 5.1, "centre_eV": -1.41, "lower_mark_eV": -4.4, "upper_mark_eV": -0.2}}, "shares_within_0.3_eV_of_the_valence_band_top_percent": {"O 2p": 93, "Ba 5d": 1, "the rest": 5}, "shares_within_0.3_eV_of_the_conduction_band_bottom_percent": {"O 2p": 24, "Sn 5s": 21, "Sn 5p": 1, "the rest": 54}, "shares_of_the_highest_filled_state_percent": {"O 2p": 95, "Ba 5d": 1, "the rest": 4}, "shares_of_the_lowest_empty_state_percent": {"O 2p": 21, "Sn 5s": 19, "the rest": 59}}, "structure": {"cell": {"a": 13.733, "b": 4.203, "c": 6.334}, "sites": [["Ba", "4c", 0.1388, 0.25, 0.0874], ["Sn", "4c", 0.4144, 0.25, 0.0698], ["O", "4c", 0.057, 0.25, 0.5278], ["O", "4c", 0.3081, 0.25, 0.869], ["O", "4c", 0.4193, 0.25, 0.3737]], "relaxed_in": "r²SCAN", "starting_structure": "a calculated one from the Alexandria database"}, "ground_state": {"method": "r²SCAN", "program": "our DFT code", "energy_above_hull_meV_per_atom": 174, "magnetic_order": "none"}, "notes_on_the_results": {"notes": ["The highest energy at which Ba 5p holds most of the states is −9.72 eV, and the next band begins 3.20 eV above that.", "The rest of the states lies in shells that aren't named, such as most elements' outer s, or in no orbital, as between the atoms. At the conduction-band bottom it is so large that the named shells are a poor description. Most metals' empty p shells aren't projected on, so their neighbours' counts and shares take in part of that weight.", "The remaining notes are on the crystal's structure and ground state.", "The crystal lies 174 meV per atom above another structure of this formula, a measured one (COD 1538370) in space group Pm-3m."]}, "run_times": {"this_property": ["Our DFT code, r²SCAN single point with density of states, 2 runs (20 atoms, 72 k-points, 468-point k-mesh for the density of states): 48 to 54 s each on 16 vCPUs (Intel Xeon).", "Of these, the runs added for the analysis of the shells (methods run: r²SCAN) used 13 vCPU-minutes.", "Of these, the runs added for the analysis of the band edges (methods run: r²SCAN) used 14 vCPU-minutes.", "A calculation may also rest on runs that weren't added for it."]}}